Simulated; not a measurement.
{"formula": "Si", "space_group": "Cm", "property": "band gap", "method": {"name": "HSE06, without phonons or spin–orbit coupling, but for the values that name the coupling", "program": "dft", "known_error": "In our tests on 150 semiconductors to which it gave 1 to 4 eV, HSE06 missed the measured gap by 0.3 eV on average, and was up to about 1 eV too narrow in ionic ones."}, "notes": ["Coordinates of k are in the reciprocal axes of the conventional cell."], "caution": "The crystal's structure or ground state is in some doubt; see the notes after the results.", "structure": {"cell": {"a": 8.826, "b": 11.481, "c": 7.56, "beta": 116.57}, "sites": [["Si", "2a", 0, 0, 0], ["Si", "2a", 0.0192, 0, 0.4763], ["Si", "2a", 0.162, 0, 0.8235], ["Si", "2a", 0.2074, 0, 0.3316], ["Si", "4b", 0.0361, 0.3962, 0.7708], ["Si", "4b", 0.0605, 0.3997, 0.2595], ["Si", "4b", 0.3152, 0.3439, 0.9853], ["Si", "4b", 0.3316, 0.3435, 0.3134], ["Si", "4b", 0.3723, 0.1502, 0.9343], ["Si", "4b", 0.4117, 0.154, 0.4353]], "relaxed_in": "r²SCAN", "starting_structure": "a calculated one from the Open Quantum Materials Database"}, "values": {"band_gap_eV": 1.78, "gap_type": "direct", "valence_top_at": "zone-boundary point k = (0, 1, 0)", "conduction_bottom_at": "zone-boundary point k = (0, 1, 0)", "least_direct_gap_eV": 1.78, "band_gap_with_spin_orbit_eV": 1.78}, "measured": ["Measured on Si (diamond, Fd-3m): band gap 1.11 eV (298 K).", "Measured on Si (cubic, Fd-3m): band gap 1.12 eV (298 K).", "Measured on Si (adamantine, Fd-3m): band gap 1.12 eV (300 K).", "Measured on Si (Fd-3m): smallest direct gap 3.4 eV (298 K, at Γ).", "Measured on Si (phase not stated): smallest direct gap 3.4 eV (4 K).", "Measured on Si (phase not stated): smallest direct gap 3.4 eV (4.2 K, at Γ point)."], "ground_state": {"method": "r²SCAN", "program": "dft", "energy_above_hull_meV_per_atom": 87, "band_gap_eV": 1.39, "magnetic_order": "none"}, "notes_on_the_results": {"notes": ["Spin–orbit coupling doesn't change the gap in r²SCAN on this structure, and so is taken not to change HSE06's.", "The remaining notes are on the crystal's structure and ground state.", "Another structure of this formula, a measured one (COD 4104917) in space group Fd-3m, lies 87 meV per atom below the crystal."]}, "run_times": {"this_property": ["HSE06 single point with band energies (16 atoms, 45 k-points, bands at 8 k-points): 24 s on 16 vCPUs (AMD EPYC).", "r²SCAN+SOC single point with band energies (16 atoms, 36 k-points, with a search for the band edges over many further k-points): 33 s on 16 vCPUs (AMD EPYC).", "Together these used 15 vCPU-minutes.", "Of these, the runs added for a study of the band edges with spin–orbit coupling (methods run: r²SCAN+SOC) used 8.8 vCPU-minutes.", "A calculation may also rest on runs that weren't added for it."]}}